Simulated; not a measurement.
{"material": "PbHf₀.₇₅Ti₀.₂₅O₃/LaScO₃ on PbHf₀.₇₅Ti₀.₂₅O₃(001)", "family": "junctions of perovskite oxides", "design": {"substrate": "PbHf0.75Ti0.25O3", "face": "001", "first": "PbHf0.75Ti0.25O3", "second": "LaScO3"}, "junction": "PbHf₀.₇₅Ti₀.₂₅O₃/LaScO₃ on PbHf₀.₇₅Ti₀.₂₅O₃(001)", "structure": "perovskite", "substrate": "PbHf₀.₇₅Ti₀.₂₅O₃", "face": "(001)", "method": {"program": "dft", "version": "0.2.0 for most permittivities and relaxations of superlattices", "settings": "PAW at 520 eV. Each layer is relaxed in r²SCAN as a strained bulk crystal. Its band edges are those of a dielectric-dependent hybrid, which is PBE0 with its share of exact exchange set once to the inverse of the layer's electronic permittivity in r²SCAN. r²SCAN adds the shifts from a finer k-mesh and from spin–orbit coupling. The potentials at the atoms of an r²SCAN superlattice line up the two layers, whose middles are held while the interfaces relax, and the barriers are the mean of its two interfaces'."}, "check_against_measurements": {"summary": "The barrier for holes was compared with five measured junctions (Schafranek et al., 2011; Treske et al., 2015; Baniecki et al., 2017; Kim et al., 2019; Hoffmann et al., 2026), which are too few for a verdict. Two of the five are photoemission values that their authors think 0.3 and 0.4 eV too small, and two more junctions were left out since laboratories disagree. Its mean error was 0.58 eV in a value, more than the measured values' mean size of 0.34 eV, and 0.43 eV in a change between two junctions, which beats predicting no change (0.73 eV) only through one of the five. Two barriers calculated as 1.1 eV were measured as 0.16 and 0.30 eV, and one calculated as −0.54 eV as 0.15 eV. HSE06, which hadn't been chosen beforehand, did better on the same five, with 0.37 eV in a value and 0.16 eV in a change. The barrier for electrons did worse than predicting no change, with a mean error of 1.2 eV on six junctions, whose values were derived from valence offsets and gaps, or from tunnelling fits that their authors call underestimates (Kim et al., 2017 and 2019; Cho et al., 2021). Alloys and the gaps are unchecked.", "properties": {"barrier for holes": {"bar": "missed, with too few cases, an error in a change of 0.43 eV, against a bar of 0.35 and 0.73 for predicting no change, and an error in a value of 0.58 eV, against a bar of 0.17", "least_change_taken_as_resolved": "0.75 eV"}}, "failed": {"barrier for electrons": "an error in a change of 0.83 eV, against a bar of 0.13 and 0.27 for predicting no change"}}, "warnings": "An alloy is one small ordered cell, the interfaces are undoped, and the atoms don't vibrate. Whether a layer could be grown, or would relax its strain, separate or take another structure, is untested. Each bulk layer keeps a centre of inversion, so a ferroelectric is calculated unpolarised. The superlattice's free planes can polarise. In five junctions with a titanate, barring their moves in the plane changed the r²SCAN line-up by up to 0.05 eV. Relaxed in the DFT code's r²SCAN, eleven alloys' lattice constants lay from 0.1% below to 0.8% above the interpolated ones, so an alloy's strains can be out by that much. Two B cations in equal amounts are in rock-salt order, whose gap may be far from a random alloy's. The layers share an AO plane at one interface and a BO₂ plane at the other, and the barriers are the mean of the two. Those planes leave no charge even where the cations' valences differ, so any electron gas is left out.", "definitions": "The barrier for electrons is the second layer's conduction edge less the first's, and that for holes is the first's valence edge less the second's. Of the four methods, the last is the result, and the only one that the check against measurements speaks of. The substrate only sets the lattice in the plane. Strain is positive under tension, against a lattice that in an alloy is interpolated linearly between calculated ones.", "barriers_from_the_first_layer_into_the_second_eV": {"r²SCAN": {"electrons": 1.572, "holes": 0.342}, "HSE06": {"electrons": 1.766, "holes": 0.61}, "dielectric-dependent hybrid": {"electrons": 1.927, "holes": 0.827}, "that hybrid with spin–orbit coupling": {"electrons": 1.975, "holes": 0.806}}, "calculated_alignment": "straddling (type I)", "layers": [{"material": "PbHf₀.₇₅Ti₀.₂₅O₃", "is_an_ordered_model_of_an_alloy": true, "strains_along_the_cell_vectors_in_the_plane_percent": [0.0, 0.0], "principal_strains_in_the_plane_percent": [0.0, 0.0], "strain_along_the_growth_percent": 0.2, "mean_bonds_A": {"Hf–O": 2.084, "Ti–O": 1.991}, "mean_B_O_B_angles_degrees": {"in the plane": 162.1, "across the plane": 163.5}, "electronic_permittivity_r2scan": 6.19, "share_of_exact_exchange": 0.162, "orbitals_of_the_edges_r2scan": {"valence": {"O 2p": 0.764, "Pb 6s": 0.23}, "conduction": {"O 2p": 0.017, "Hf 5d": 0.179, "Ti 3d": 0.775, "Pb 6p": 0.026}}, "gap_eV": {"r²SCAN": 2.512, "HSE06": 3.388, "dielectric-dependent hybrid": 3.406, "that hybrid with spin–orbit coupling": 3.374}, "structure_before_relaxing_A": {"symbols": ["O", "O", "O", "O", "O", "O", "O", "O", "O", "O", "O", "O", "Hf", "Hf", "Hf", "Ti", "Pb", "Pb", "Pb", "Pb"], "cell": [[5.751, 0.0, 0.0], [0.0, 5.751, 0.0], [0.0, 0.0, 8.134]], "positions": [[1.293975, 1.581525, -0.203329], [4.169475, 1.293975, 0.203329], [1.581525, 4.457025, -0.203329], [4.457025, 4.169475, 0.203329], [0.28758, 0.0, 2.0335], [2.58792, 2.8755, 2.0335], [1.293975, 1.581525, 4.270329], [4.169475, 1.293975, 3.863671], [1.581525, 4.457025, 4.270329], [4.457025, 4.169475, 3.863671], [-0.28758, 0.0, 6.1005], [3.16308, 2.8755, 6.1005], [0.0, 0.0, 0.0], [2.8755, 2.8755, 0.0], [0.0, 0.0, 4.067], [2.8755, 2.8755, 4.067], [2.8755, 0.0, 2.0335], [0.0, 2.8755, 2.0335], [2.8755, 0.0, 6.1005], [0.0, 2.8755, 6.1005]]}, "structure_after_relaxing_A": {"symbols": ["O", "O", "O", "O", "O", "O", "O", "O", "O", "O", "O", "O", "Hf", "Hf", "Hf", "Ti", "Pb", "Pb", "Pb", "Pb"], "cell": [[5.751, 0.0, 0.0], [0.0, 5.751, 0.0], [0.005349, -0.024129, 8.150595]], "positions": [[1.17837, 1.680431, 7.941182], [4.048, 1.175828, 0.211026], [1.708349, 4.551044, 7.939569], [4.577979, 4.046441, 0.209413], [0.310258, 0.006513, 2.04243], [2.594475, 2.88615, 2.098539], [1.452171, 1.491765, 4.281784], [4.247033, 1.437915, 3.866961], [1.509316, 4.288956, 4.283634], [4.304178, 4.235107, 3.868811], [5.44609, -0.030642, 6.108165], [3.161873, 2.840721, 6.052056], [-0.0, 0.0, 0.0], [2.8755, 2.8755, -0.0], [0.002674, -0.012064, 4.075297], [2.878174, 2.863436, 4.075297], [2.877705, -0.03019, 2.097233], [-0.00402, 2.852731, 2.098021], [2.878644, 0.006061, 6.053362], [0.009369, 2.874141, 6.052574]]}}, {"material": "LaScO₃", "is_an_ordered_model_of_an_alloy": false, "strains_along_the_cell_vectors_in_the_plane_percent": [0.31, 0.31], "principal_strains_in_the_plane_percent": [0.31, 0.31], "strain_along_the_growth_percent": -0.36, "mean_bonds_A": {"Sc–O": 2.107}, "mean_B_O_B_angles_degrees": {"in the plane": 149.4, "across the plane": 147.1}, "electronic_permittivity_r2scan": 4.64, "share_of_exact_exchange": 0.216, "orbitals_of_the_edges_r2scan": {"valence": {"O 2p": 0.96, "La 5p": 0.011, "La 5d": 0.019, "La 4f": 0.006}, "conduction": {"O 2p": 0.021, "Sc 3d": 0.63, "La 5d": 0.098, "La 4f": 0.251}}, "gap_eV": {"r²SCAN": 4.427, "HSE06": 5.764, "dielectric-dependent hybrid": 6.161, "that hybrid with spin–orbit coupling": 6.156}, "structure_before_relaxing_A": {"symbols": ["O", "O", "O", "O", "O", "O", "O", "O", "O", "O", "O", "O", "Sc", "Sc", "Sc", "Sc", "La", "La", "La", "La"], "cell": [[5.751, 0.0, 0.0], [0.0, 5.751, 0.0], [0.0, 0.0, 8.091766]], "positions": [[1.293975, 1.581525, -0.202311], [4.169475, 1.293975, 0.202311], [1.581525, 4.457025, -0.202311], [4.457025, 4.169475, 0.202311], [0.287526, 0.0, 2.022942], [2.587974, 2.8755, 2.022942], [1.293975, 1.581525, 4.248194], [4.169475, 1.293975, 3.843572], [1.581525, 4.457025, 4.248194], [4.457025, 4.169475, 3.843572], [-0.287526, 0.0, 6.068825], [3.163026, 2.8755, 6.068825], [0.0, 0.0, 0.0], [2.8755, 2.8755, 0.0], [0.0, 0.0, 4.045883], [2.8755, 2.8755, 4.045883], [2.8755, 0.0, 2.022942], [0.0, 2.8755, 2.022942], [2.8755, 0.0, 6.068825], [0.0, 2.8755, 6.068825]]}, "structure_after_relaxing_A": {"symbols": ["O", "O", "O", "O", "O", "O", "O", "O", "O", "O", "O", "O", "Sc", "Sc", "Sc", "Sc", "La", "La", "La", "La"], "cell": [[5.751, 0.0, 0.0], [0.0, 5.751, 0.0], [0.0, 0.0, 8.077562]], "positions": [[1.185884, 1.696956, 7.654994], [4.061384, 1.178544, 0.422567], [1.689616, 4.572456, 7.654994], [4.565116, 4.054044, 0.422567], [0.568775, 0.179351, 2.01939], [2.306725, 3.054851, 2.01939], [1.185884, 1.696956, 4.461348], [4.061384, 1.178544, 3.616214], [1.689616, 4.572456, 4.461348], [4.565116, 4.054044, 3.616214], [5.182225, -0.179351, 6.058171], [3.444275, 2.696149, 6.058171], [0.0, 0.0, 0.0], [2.8755, 2.8755, 0.0], [-0.0, 0.0, 4.038781], [2.8755, 2.8755, 4.038781], [2.929379, -0.232395, 2.01939], [-0.053879, 2.643105, 2.01939], [2.821621, 0.232395, 6.058171], [0.053879, 3.107895, 6.058171]]}}], "superlattice": {"thicknesses_A": {"LaScO₃": 22.2, "PbHf₀.₇₅Ti₀.₂₅O₃": 26.5}, "atoms_held": [1, 3, 6, 8, 11, 14, 17, 20, 23, 26, 29, 31, 34, 36, 39, 42, 45, 48, 51, 53, 56, 59, 63, 66, 70, 73, 76, 79, 82, 85, 89, 92, 95, 98, 102, 105, 108, 111, 115, 118], "structure_before_relaxing_A": {"symbols": ["O", "O", "O", "O", "O", "O", "O", "O", "O", "O", "O", "O", "O", "O", "O", "O", "O", "O", "O", "O", "O", "O", "O", "O", "O", "O", "O", "O", "O", "O", "O", "O", "O", "Sc", "Sc", "Sc", "Sc", "Sc", "Sc", "Sc", "Sc", "Sc", "Sc", "Sc", "La", "La", "La", "La", "La", "La", "La", "La", "La", "La", "La", "O", "O", "O", "O", "O", "O", "O", "O", "O", "O", "O", "O", "O", "O", "O", "O", "O", "O", "O", "O", "O", "O", "O", "O", "O", "O", "O", "O", "O", "O", "O", "O", "O", "O", "O", "O", "O", "O", "O", "Hf", "Hf", "Hf", "Hf", "Hf", "Hf", "Hf", "Hf", "Hf", "Hf", "Ti", "Ti", "Ti", "Pb", "Pb", "Pb", "Pb", "Pb", "Pb", "Pb", "Pb", "Pb", "Pb", "Pb", "Pb", "Pb"], "cell": [[5.751, 0.0, 0.0], [0.0, 5.751, 0.0], [0.017384, -0.078419, 48.702729]], "positions": [[1.203268, 1.618537, 48.280162], [1.185884, 1.696956, 7.654994], [1.185884, 1.696956, 15.732556], [4.061384, 1.178544, 8.500129], [4.061384, 1.178544, 16.577691], [1.707, 4.494037, 48.280162], [1.689616, 4.572456, 7.654994], [1.689616, 4.572456, 15.732556], [4.565116, 4.054044, 8.500129], [4.565116, 4.054044, 16.577691], [0.568775, 0.179351, 2.01939], [0.568775, 0.179351, 10.096952], [0.568775, 0.179351, 18.174514], [2.306725, 3.054851, 2.01939], [2.306725, 3.054851, 10.096952], [2.306725, 3.054851, 18.174514], [1.185884, 1.696956, 4.461348], [1.185884, 1.696956, 12.53891], [1.185884, 1.696956, 20.616472], [4.061384, 1.178544, 3.616214], [4.061384, 1.178544, 11.693776], [4.061384, 1.178544, 19.771338], [1.689616, 4.572456, 4.461348], [1.689616, 4.572456, 12.53891], [1.689616, 4.572456, 20.616472], [4.565116, 4.054044, 3.616214], [4.565116, 4.054044, 11.693776], [4.565116, 4.054044, 19.771338], [5.182225, 5.571649, 6.058171], [5.182225, 5.571649, 14.135733], [3.444275, 2.696149, 6.058171], [3.444275, 2.696149, 14.135733], [3.444275, 2.696149, 22.213295], [0.0, -0.0, 0.0], [5.751, -0.0, 8.077562], [5.751, -0.0, 16.155124], [2.8755, 2.8755, 8.077562], [2.8755, 2.8755, 16.155124], [5.751, -0.0, 4.038781], [5.751, -0.0, 12.116343], [5.751, -0.0, 20.193905], [2.8755, 2.8755, 4.038781], [2.8755, 2.8755, 12.116343], [2.8755, 2.8755, 20.193905], [2.929379, 5.518605, 2.01939], [2.929379, 5.518605, 10.096952], [2.929379, 5.518605, 18.174514], [5.697121, 2.643105, 2.01939], [5.697121, 2.643105, 10.096952], [5.697121, 2.643105, 18.174514], [2.821621, 0.232395, 6.058171], [2.821621, 0.232395, 14.135733], [0.053879, 3.107895, 6.058171], [0.053879, 3.107895, 14.135733], [0.053879, 3.107895, 22.213295], [1.174358, 1.698528, 24.041531], [1.179707, 1.674399, 32.192126], [1.185056, 1.65027, 40.342721], [4.049337, 1.169796, 24.46197], [4.054686, 1.145667, 32.612565], [4.060035, 1.121538, 40.76316], [4.048, 1.175828, 0.211026], [1.704337, 4.569141, 24.039918], [1.709686, 4.545012, 32.190513], [1.715035, 4.520883, 40.341108], [4.579316, 4.040408, 24.460357], [4.584665, 4.01628, 32.610952], [4.590014, 3.992151, 40.761547], [4.577979, 4.046441, 0.209413], [0.311595, 0.000481, 26.293374], [0.316944, -0.023649, 34.443969], [0.322293, -0.047778, 42.594564], [2.595812, 2.880118, 26.349483], [2.601161, 2.855989, 34.500078], [2.60651, 2.83186, 42.650673], [1.453508, 1.485733, 28.532728], [1.458857, 1.461604, 36.683323], [1.464206, 1.437475, 44.833918], [4.24837, 1.431883, 28.117905], [4.253719, 1.407754, 36.2685], [4.259068, 1.383625, 44.419095], [1.510653, 4.282924, 28.534578], [1.516002, 4.258794, 36.685173], [1.521351, 4.234666, 44.835768], [4.305515, 4.229074, 28.119755], [4.310864, 4.204946, 36.27035], [4.316213, 4.180817, 44.420945], [5.442078, -0.012546, 22.208514], [5.447427, -0.036675, 30.359109], [5.452776, -0.060804, 38.509704], [5.458125, 5.666068, 46.660299], [3.16321, 2.834688, 30.303], [3.168559, 2.810559, 38.453595], [3.173908, 2.78643, 46.60419], [5.752337, -0.006033, 24.250944], [5.757686, -0.030161, 32.401539], [5.763035, -0.054291, 40.552134], [2.876837, 2.869468, 24.250944], [2.882186, 2.845339, 32.401539], [2.887535, 2.82121, 40.552134], [2.8755, 2.8755, 0.0], [5.755011, -0.018096, 28.326241], [5.76036, -0.042226, 36.476836], [5.765709, -0.066354, 44.627431], [2.879511, 2.857404, 28.326241], [2.88486, 2.833275, 36.476836], [2.890209, 2.809146, 44.627431], [2.879042, -0.036222, 26.348177], [2.884391, 5.690649, 34.498772], [2.88974, 5.66652, 42.649367], [5.748317, 2.846698, 26.348965], [5.753666, 2.82257, 34.49956], [5.759015, 2.798441, 42.650155], [2.874632, 0.024158, 22.153711], [2.879981, 2.9e-05, 30.304306], [2.88533, -0.0241, 38.454901], [2.890679, -0.04823, 46.605496], [5.761706, 2.868108, 30.303518], [0.016055, 2.84398, 38.454113], [0.021404, 2.819851, 46.604708]]}, "structure_after_relaxing_A": {"symbols": ["O", "O", "O", "O", "O", "O", "O", "O", "O", "O", "O", "O", "O", "O", "O", "O", "O", "O", "O", "O", "O", "O", "O", "O", "O", "O", "O", "O", "O", "O", "O", "O", "O", "Sc", "Sc", "Sc", "Sc", "Sc", "Sc", "Sc", "Sc", "Sc", "Sc", "Sc", "La", "La", "La", "La", "La", "La", "La", "La", "La", "La", "La", "O", "O", "O", "O", "O", "O", "O", "O", "O", "O", "O", "O", "O", "O", "O", "O", "O", "O", "O", "O", "O", "O", "O", "O", "O", "O", "O", "O", "O", "O", "O", "O", "O", "O", "O", "O", "O", "O", "O", "Hf", "Hf", "Hf", "Hf", "Hf", "Hf", "Hf", "Hf", "Hf", "Hf", "Ti", "Ti", "Ti", "Pb", "Pb", "Pb", "Pb", "Pb", "Pb", "Pb", "Pb", "Pb", "Pb", "Pb", "Pb", "Pb"], "cell": [[5.751, 0.0, 0.0], [0.0, 5.751, 0.0], [0.017384, -0.078419, 48.702729]], "positions": [[1.167747, 1.692982, 48.538816], [1.185884, 1.696956, 7.654994], [1.181504, 1.696895, 15.726171], [4.061384, 1.178544, 8.500129], [4.051381, 1.168485, 16.562797], [1.778454, 4.550397, 48.52722], [1.689616, 4.572456, 7.654994], [1.688613, 4.571767, 15.732525], [4.565116, 4.054044, 8.500129], [4.561394, 4.053269, 16.574979], [0.53468, 0.167149, 2.046846], [0.568775, 0.179351, 10.096952], [0.556931, 0.17468, 18.156412], [2.360211, 3.029352, 2.01994], [2.306725, 3.054851, 10.096952], [2.320829, 3.041125, 18.158035], [1.184857, 1.707353, 4.453918], [1.185884, 1.696956, 12.53891], [1.095187, 1.757665, 20.5154], [4.062478, 1.185539, 3.641169], [4.061384, 1.178544, 11.693776], [4.055118, 1.185082, 19.742132], [1.698399, 4.579133, 4.449553], [1.689616, 4.572456, 12.53891], [1.637198, 4.526465, 20.509396], [4.566499, 4.056177, 3.641602], [4.565116, 4.054044, 11.693776], [4.550693, 4.047115, 19.810467], [5.183514, 5.571063, 6.067225], [5.182225, 5.571649, 14.135733], [3.444181, 2.697043, 6.065802], [3.444275, 2.696149, 14.135733], [3.366411, 2.830916, 22.242083], [0.025298, -0.038698, 0.015096], [5.751, 0.0, 8.077562], [5.743699, 0.001545, 16.146714], [2.8755, 2.8755, 8.077562], [2.877058, 2.868623, 16.147902], [5.743153, 0.001353, 4.050146], [5.751, 0.0, 12.116343], [5.746924, 0.006085, 20.158965], [2.890142, 2.88036, 4.058523], [2.8755, 2.8755, 12.116343], [2.848423, 2.837585, 20.17426], [2.909784, 5.535227, 2.033986], [2.929379, 5.518605, 10.096952], [2.915989, 5.501296, 18.159681], [5.71124, 2.641589, 2.035765], [5.697121, 2.643105, 10.096952], [5.700831, 2.648974, 18.177081], [2.82409, 0.232288, 6.062221], [2.821621, 0.232395, 14.135733], [0.054985, 3.108393, 6.0618], [0.053879, 3.107895, 14.135733], [0.021203, 3.10579, 22.135246], [1.194077, 1.669615, 23.918144], [1.179707, 1.674399, 32.192126], [1.164203, 1.67004, 40.346065], [4.090162, 1.221666, 24.543153], [4.054686, 1.145667, 32.612565], [4.058614, 1.132133, 40.720944], [4.115416, 1.287416, 0.465697], [1.552794, 4.433933, 23.889649], [1.709686, 4.545012, 32.190513], [1.707036, 4.527187, 40.362174], [4.549513, 4.059487, 24.473513], [4.584665, 4.01628, 32.610952], [4.559695, 4.016344, 40.754419], [4.48863, 4.12747, 0.455465], [0.279215, -0.174536, 26.292506], [0.316944, -0.023649, 34.443969], [0.292277, 0.100201, 42.600864], [2.620746, 2.762392, 26.371407], [2.601161, 2.855989, 34.500078], [2.59622, 2.916912, 42.638786], [1.492252, 1.42241, 28.524181], [1.458857, 1.461604, 36.683323], [1.409364, 1.541391, 44.793828], [4.245049, 1.35746, 28.132748], [4.253719, 1.407754, 36.2685], [4.245335, 1.44204, 44.426211], [1.509145, 4.227003, 28.542747], [1.516002, 4.258794, 36.685173], [1.539181, 4.335678, 44.786991], [4.335685, 4.158366, 28.145189], [4.310864, 4.204946, 36.27035], [4.272624, 4.236519, 44.43527], [5.32919, -0.159881, 22.226014], [5.455137, -0.143514, 30.354583], [5.452776, -0.060804, 38.509704], [5.511929, 5.883002, 46.657031], [3.180241, 2.740272, 30.311318], [3.168559, 2.810559, 38.453595], [3.11341, 2.920532, 46.598491], [5.732327, 0.051273, 24.230847], [5.757686, -0.030161, 32.401539], [5.744444, -0.070248, 40.55405], [2.878344, 2.907376, 24.245719], [2.882186, 2.845339, 32.401539], [2.898291, 2.795546, 40.53274], [2.867626, 2.844089, -0.029424], [5.781281, 0.043861, 28.323252], [5.76036, -0.042226, 36.476836], [5.728414, -0.140355, 44.64511], [2.862109, 2.952511, 28.327461], [2.88486, 2.833275, 36.476836], [2.910599, 2.718991, 44.602143], [2.927331, 0.25023, 26.417182], [2.884391, 5.690649, 34.498772], [2.845514, 5.449859, 42.636656], [5.693075, 3.054823, 26.341074], [5.753666, 2.82257, 34.49956], [5.831106, 2.62993, 42.633654], [2.822447, 0.091832, 22.0911], [2.902065, 0.181828, 30.320342], [2.88533, -0.0241, 38.454901], [2.831406, -0.332919, 46.569241], [5.722114, 2.999878, 30.328129], [0.016055, 2.84398, 38.454113], [0.083979, 2.555717, 46.606529]]}}, "run_times": ["r²SCAN relaxation of a strained layer in the DFT code, 4 runs (20 atoms): 43 to 111 s each on 16 vCPUs (AMD EPYC, Intel Xeon).", "r²SCAN bands and permittivity of a strained layer in the DFT code, 2 runs (20 atoms): 93 to 233 s each on 16 vCPUs (AMD EPYC, Intel Xeon).", "r²SCAN, HSE06, dielectric-dependent hybrid and spin–orbit levels of a strained layer in the DFT code, 2 runs (20 atoms): 212 to 235 s each on 16 vCPUs (AMD EPYC, Intel Xeon).", "r²SCAN relaxation of the superlattice (120 atoms): 517 s on 16 vCPUs (Intel Xeon)."]}